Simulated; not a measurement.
{"material": "amorphous Zr₀.₆Al₀.₄O₁.₁N₀.₄₇ on GaN", "family": "amorphous insulators on GaN and silicon carbide", "design": {"channel": "GaN", "host": "Zr", "guest": "Al", "share": 0.4, "nitrogen": 0.3}, "what": "one periodic stack of amorphous Zr₀.₆Al₀.₄O₁.₁N₀.₄₇ and GaN(0001), with two interfaces", "formula": "Al18Ga120Zr27H18N144O54", "method": "Quenched from the melt with the learned potential PET-MAD, and partly relaxed in r²SCAN with the channel's inner planes held. The barriers use this stack's line-up, HSE06 edges for the channel, and dielectric-dependent PBE0 edges for the vibrating glass. The channel is two mirrored halves, whose backs are capped with hydrogen and face each other across a gap.", "check_against_measurements": {"summary": "Barriers for holes were compared with 18 photoemission values from three groups, mostly of simple oxides on GaN. A change of insulator within one group's values was 0.63 eV off, against 1.03 eV for predicting no change, but among the metal oxides alone it was hardly better than predicting no change. Barriers for electrons failed the same check (1.6 eV off, no better than no change), and oxynitrides, the interface's own dipole and the other properties are unchecked.", "properties": {"barrier for holes": {"bar": "missed, with an error in a change of 0.63 eV, where 0.5 was allowed and predicting no change gives 1.03", "least_change_taken_as_resolved": "0.65 eV"}}, "failed": {"barrier for electrons": "an error in a change of 1.63 eV, against a bar of 0.50 and 1.60 for predicting no change"}}, "known_limit": "Against 12 measured cases on GaN and SiC, ten of this method's conduction edges were within about 0.8 eV, as often high as low. MgO's was about 3 eV too low, and that of an oxide of Al and Ti 1.5 eV too high. So a change in the barrier for electrons between insulators was no better than predicting none.", "caveats": ["By our own rule, a cell is partly crystallised if its cations' strongest Bragg peak is over half a perfect crystal's. Glassy ones have 0.15 to 0.4 of it, and some lie between.", "The hybrid's gaps of these glasses can miss those of real films by about 2 eV either way. Silica's is 9.9 eV against a measured 8.9 (Afanas'ev and Stesmans, 2000), and MgO's barriers on GaN are 2.3 eV for holes and 0.1 for electrons, against a measured 1.2 and 2.8 (Supardan and colleagues, 2019)."], "against_photoemission": "This very pair wasn't compared. In the check's ZrO₂ on GaN, the insulator's conduction edge over the channel's valence edge is 0.32 eV below one group's measured value, and the barrier for holes is 0.75 eV above one group's measured value. Nitrogen moves the valence edge, and this design may miss by another amount.", "quench_ps": 13.8, "partly_crystallised": false, "strongest_bragg_peak_of_the_cations": 0.26, "barriers_ev": {"electrons": 1.517, "holes": -0.597}, "r2scan_gap_at_one_k_point_ev": 1.269, "largest_force_left_ev_angstrom": 0.065, "structure_from_learned_potential": {"lattice_angstrom": [[9.567, 5.524, 0.0], [-9.567, 5.524, 0.0], [0.0, 0.0, 46.414]], "sites_fractional": [["Ga", 0.9944, 0.495, 0.6038], ["Ga", 0.1652, 0.8292, 0.6026], ["Ga", 0.9981, 0.0038, 0.6031], ["Ga", 0.1675, 0.3333, 0.6053], ["Ga", 0.3307, 0.6641, 0.6033], ["Ga", 0.3315, 0.1642, 0.6025], ["Ga", 0.5023, 0.4988, 0.6027], ["Ga", 0.6604, 0.8289, 0.6056], ["Ga", 0.4982, 0.9961, 0.6029], ["Ga", 0.6574, 0.3231, 0.605], ["Ga", 0.8284, 0.6633, 0.6042], ["Ga", 0.8335, 0.1652, 0.6051], ["N", 0.1619, 0.6614, 0.5901], ["N", 0.3308, 0.9962, 0.5903], ["N", 0.1659, 0.166, 0.5899], ["N", 0.3341, 0.4998, 0.5908], ["N", 0.4957, 0.8303, 0.5898], ["N", 0.4985, 0.3297, 0.5894], ["N", 0.6664, 0.6673, 0.5902], ["N", 0.828, 0.9968, 0.5913], ["N", 0.6661, 0.1623, 0.5906], ["N", 0.8255, 0.4939, 0.5918], ["N", 0.9976, 0.8326, 0.5915], ["N", 0.9999, 0.3316, 0.5907], ["Ga", 0.1662, 0.6657, 0.5481], ["Ga", 0.3333, 0.9996, 0.548], ["Ga", 0.1667, 0.167, 0.5481], ["Ga", 0.3332, 0.4997, 0.5485], ["Ga", 0.4998, 0.8329, 0.5482], ["Ga", 0.5004, 0.333, 0.5479], ["Ga", 0.6668, 0.6673, 0.5483], ["Ga", 0.832, 0.9995, 0.5488], ["Ga", 0.6672, 0.1664, 0.5484], ["Ga", 0.832, 0.499, 0.5488], ["Ga", 0.9995, 0.8333, 0.5486], ["Ga", 0.0002, 0.3329, 0.5487], ["N", 0.0, 0.5, 0.5348], ["N", 0.1667, 0.8333, 0.5348], ["N", 0.0, 0.0, 0.5348], ["N", 0.1667, 0.3333, 0.5348], ["N", 0.3333, 0.6667, 0.5348], ["N", 0.3333, 0.1667, 0.5348], ["N", 0.5, 0.5, 0.5348], ["N", 0.6667, 0.8333, 0.5348], ["N", 0.5, 0.0, 0.5348], ["N", 0.6667, 0.3333, 0.5348], ["N", 0.8333, 0.6667, 0.5348], ["N", 0.8333, 0.1667, 0.5348], ["Ga", 0.0, 0.5, 0.4926], ["Ga", 0.1667, 0.8333, 0.4926], ["Ga", 0.0, 0.0, 0.4926], ["Ga", 0.1667, 0.3333, 0.4926], ["Ga", 0.3333, 0.6667, 0.4926], ["Ga", 0.3333, 0.1667, 0.4926], ["Ga", 0.5, 0.5, 0.4926], ["Ga", 0.6667, 0.8333, 0.4926], ["Ga", 0.5, 0.0, 0.4926], ["Ga", 0.6667, 0.3333, 0.4926], ["Ga", 0.8333, 0.6667, 0.4926], ["Ga", 0.8333, 0.1667, 0.4926], ["N", 0.1667, 0.6667, 0.4788], ["N", 0.3333, 1.0, 0.4788], ["N", 0.1667, 0.1667, 0.4788], ["N", 0.3333, 0.5, 0.4788], ["N", 0.5, 0.8333, 0.4788], ["N", 0.5, 0.3333, 0.4788], ["N", 0.6667, 0.6667, 0.4788], ["N", 0.8333, 1.0, 0.4788], ["N", 0.6667, 0.1667, 0.4788], ["N", 0.8333, 0.5, 0.4788], ["N", 0.0, 0.8333, 0.4788], ["N", 1.0, 0.3333, 0.4788], ["Ga", 0.1667, 0.6667, 0.4366], ["Ga", 0.3333, 1.0, 0.4366], ["Ga", 0.1667, 0.1667, 0.4366], ["Ga", 0.3333, 0.5, 0.4366], ["Ga", 0.5, 0.8333, 0.4366], ["Ga", 0.5, 0.3333, 0.4366], ["Ga", 0.6667, 0.6667, 0.4366], ["Ga", 0.8333, 1.0, 0.4366], ["Ga", 0.6667, 0.1667, 0.4366], ["Ga", 0.8333, 0.5, 0.4366], ["Ga", 0.0, 0.8333, 0.4366], ["Ga", 1.0, 0.3333, 0.4366], ["N", 0.0, 0.5, 0.4228], ["N", 0.1667, 0.8333, 0.4228], ["N", 0.0, 0.0, 0.4228], ["N", 0.1667, 0.3333, 0.4228], ["N", 0.3333, 0.6667, 0.4228], ["N", 0.3333, 0.1667, 0.4228], ["N", 0.5, 0.5, 0.4228], ["N", 0.6667, 0.8333, 0.4228], ["N", 0.5, 0.0, 0.4228], ["N", 0.6667, 0.3333, 0.4228], ["N", 0.8333, 0.6667, 0.4228], ["N", 0.8333, 0.1667, 0.4228], ["Ga", 0.0, 0.5, 0.3807], ["Ga", 0.1667, 0.8333, 0.3807], ["Ga", 0.0, 0.0, 0.3807], ["Ga", 0.1667, 0.3333, 0.3807], ["Ga", 0.3333, 0.6667, 0.3807], ["Ga", 0.3333, 0.1667, 0.3807], ["Ga", 0.5, 0.5, 0.3807], ["Ga", 0.6667, 0.8333, 0.3807], ["Ga", 0.5, 0.0, 0.3807], ["Ga", 0.6667, 0.3333, 0.3807], ["Ga", 0.8333, 0.6667, 0.3807], ["Ga", 0.8333, 0.1667, 0.3807], ["N", 0.1667, 0.6667, 0.3669], ["N", 0.3333, 1.0, 0.3669], ["N", 0.1667, 0.1667, 0.3669], ["N", 0.3333, 0.5, 0.3669], ["N", 0.5, 0.8333, 0.3669], ["N", 0.5, 0.3333, 0.3669], ["N", 0.6667, 0.6667, 0.3669], ["N", 0.8333, 1.0, 0.3669], ["N", 0.6667, 0.1667, 0.3669], ["N", 0.8333, 0.5, 0.3669], ["N", 0.0, 0.8333, 0.3669], ["N", 1.0, 0.3333, 0.3669], ["H", 0.3333, 1.0, 0.3449], ["H", 0.1667, 0.1667, 0.3449], ["H", 0.3333, 0.5, 0.3449], ["H", 0.5, 0.8333, 0.3449], ["H", 0.6667, 0.6667, 0.3449], ["H", 0.6667, 0.1667, 0.3449], ["H", 0.8333, 0.5, 0.3449], ["H", 0.0, 0.8333, 0.3449], ["H", 1.0, 0.3333, 0.3449], ["Ga", 0.0042, 0.5042, 0.0], ["Ga", 0.1689, 0.8413, 0.9993], ["Ga", 0.0069, 0.0092, 0.0004], ["Ga", 0.1693, 0.3353, 0.9975], ["Ga", 0.3337, 0.6692, 0.0015], ["Ga", 0.3346, 0.1721, 0.0033], ["Ga", 0.5039, 0.5081, 0.0076], ["Ga", 0.6734, 0.8429, 0.9987], ["Ga", 0.4953, 0.0014, 0.9953], ["Ga", 0.6723, 0.3379, 0.0071], ["Ga", 0.8396, 0.6771, 0.9981], ["Ga", 0.837, 0.1706, 0.9974], ["N", 0.1686, 0.674, 0.014], ["N", 0.337, 0.0038, 0.0135], ["N", 0.1711, 0.1749, 0.0151], ["N", 0.3345, 0.5023, 0.0145], ["N", 0.5042, 0.8405, 0.0121], ["N", 0.5056, 0.3409, 0.0149], ["N", 0.6711, 0.6749, 0.0134], ["N", 0.8359, 0.0065, 0.014], ["N", 0.6635, 0.1654, 0.0122], ["N", 0.836, 0.5074, 0.014], ["N", 0.0051, 0.8396, 0.0145], ["N", 0.0025, 0.336, 0.0135], ["Ga", 0.1665, 0.668, 0.056], ["Ga", 0.3339, 0.9988, 0.0558], ["Ga", 0.1658, 0.1676, 0.0564], ["Ga", 0.3307, 0.4993, 0.0568], ["Ga", 0.5014, 0.8351, 0.055], ["Ga", 0.4997, 0.333, 0.0581], ["Ga", 0.6699, 0.6703, 0.0565], ["Ga", 0.8342, 0.0013, 0.0556], ["Ga", 0.6663, 0.1635, 0.0557], ["Ga", 0.836, 0.5032, 0.0565], ["Ga", 0.0016, 0.8348, 0.0559], ["Ga", 0.0002, 0.3329, 0.0553], ["N", 0.0, 0.5, 0.0697], ["N", 0.1667, 0.8333, 0.0697], ["N", 0.0, 0.0, 0.0697], ["N", 0.1667, 0.3333, 0.0697], ["N", 0.3333, 0.6667, 0.0697], ["N", 0.3333, 0.1667, 0.0697], ["N", 0.5, 0.5, 0.0697], ["N", 0.6667, 0.8333, 0.0697], ["N", 0.5, 0.0, 0.0697], ["N", 0.6667, 0.3333, 0.0697], ["N", 0.8333, 0.6667, 0.0697], ["N", 0.8333, 0.1667, 0.0697], ["Ga", 0.0, 0.5, 0.1119], ["Ga", 0.1667, 0.8333, 0.1119], ["Ga", 0.0, 0.0, 0.1119], ["Ga", 0.1667, 0.3333, 0.1119], ["Ga", 0.3333, 0.6667, 0.1119], ["Ga", 0.3333, 0.1667, 0.1119], ["Ga", 0.5, 0.5, 0.1119], ["Ga", 0.6667, 0.8333, 0.1119], ["Ga", 0.5, 0.0, 0.1119], ["Ga", 0.6667, 0.3333, 0.1119], ["Ga", 0.8333, 0.6667, 0.1119], ["Ga", 0.8333, 0.1667, 0.1119], ["N", 0.1667, 0.6667, 0.1257], ["N", 0.3333, 1.0, 0.1257], ["N", 0.1667, 0.1667, 0.1257], ["N", 0.3333, 0.5, 0.1257], ["N", 0.5, 0.8333, 0.1257], ["N", 0.5, 0.3333, 0.1257], ["N", 0.6667, 0.6667, 0.1257], ["N", 0.8333, 1.0, 0.1257], ["N", 0.6667, 0.1667, 0.1257], ["N", 0.8333, 0.5, 0.1257], ["N", 0.0, 0.8333, 0.1257], ["N", 1.0, 0.3333, 0.1257], ["Ga", 0.1667, 0.6667, 0.1679], ["Ga", 0.3333, 1.0, 0.1679], ["Ga", 0.1667, 0.1667, 0.1679], ["Ga", 0.3333, 0.5, 0.1679], ["Ga", 0.5, 0.8333, 0.1679], ["Ga", 0.5, 0.3333, 0.1679], ["Ga", 0.6667, 0.6667, 0.1679], ["Ga", 0.8333, 1.0, 0.1679], ["Ga", 0.6667, 0.1667, 0.1679], ["Ga", 0.8333, 0.5, 0.1679], ["Ga", 0.0, 0.8333, 0.1679], ["Ga", 1.0, 0.3333, 0.1679], ["N", 0.0, 0.5, 0.1817], ["N", 0.1667, 0.8333, 0.1817], ["N", 0.0, 0.0, 0.1817], ["N", 0.1667, 0.3333, 0.1817], ["N", 0.3333, 0.6667, 0.1817], ["N", 0.3333, 0.1667, 0.1817], ["N", 0.5, 0.5, 0.1817], ["N", 0.6667, 0.8333, 0.1817], ["N", 0.5, 0.0, 0.1817], ["N", 0.6667, 0.3333, 0.1817], ["N", 0.8333, 0.6667, 0.1817], ["N", 0.8333, 0.1667, 0.1817], ["Ga", 0.0, 0.5, 0.2238], ["Ga", 0.1667, 0.8333, 0.2238], ["Ga", 0.0, 0.0, 0.2238], ["Ga", 0.1667, 0.3333, 0.2238], ["Ga", 0.3333, 0.6667, 0.2238], ["Ga", 0.3333, 0.1667, 0.2238], ["Ga", 0.5, 0.5, 0.2238], ["Ga", 0.6667, 0.8333, 0.2238], ["Ga", 0.5, 0.0, 0.2238], ["Ga", 0.6667, 0.3333, 0.2238], ["Ga", 0.8333, 0.6667, 0.2238], ["Ga", 0.8333, 0.1667, 0.2238], ["N", 0.1667, 0.6667, 0.2376], ["N", 0.3333, 1.0, 0.2376], ["N", 0.1667, 0.1667, 0.2376], ["N", 0.3333, 0.5, 0.2376], ["N", 0.5, 0.8333, 0.2376], ["N", 0.5, 0.3333, 0.2376], ["N", 0.6667, 0.6667, 0.2376], ["N", 0.8333, 1.0, 0.2376], ["N", 0.6667, 0.1667, 0.2376], ["N", 0.8333, 0.5, 0.2376], ["N", 0.0, 0.8333, 0.2376], ["N", 1.0, 0.3333, 0.2376], ["H", 0.3333, 1.0, 0.2596], ["H", 0.1667, 0.1667, 0.2596], ["H", 0.3333, 0.5, 0.2596], ["H", 0.5, 0.8333, 0.2596], ["H", 0.6667, 0.6667, 0.2596], ["H", 0.6667, 0.1667, 0.2596], ["H", 0.8333, 0.5, 0.2596], ["H", 0.0, 0.8333, 0.2596], ["H", 1.0, 0.3333, 0.2596], ["O", 0.6396, 0.2727, 0.6446], ["Zr", 0.0148, 0.6107, 0.8717], ["O", 0.1457, 0.8039, 0.6435], ["Al", 0.1504, 0.6517, 0.6575], ["N", 0.275, 0.8543, 0.8117], ["N", 0.0015, 0.5087, 0.96], ["Zr", 0.8245, 0.3255, 0.6702], ["Al", 0.3253, 0.0428, 0.9435], ["N", 0.9273, 0.9605, 0.7538], ["Zr", 0.7131, 0.0464, 0.727], ["Zr", 0.0846, 0.4745, 0.7261], ["N", 0.8596, 0.7116, 0.9589], ["Al", 0.1487, 0.8957, 0.8316], ["Al", 0.6291, 0.5134, 0.7637], ["N", 0.182, 0.3448, 0.9572], ["O", 0.8584, 0.0009, 0.8392], ["O", 0.4782, 0.7608, 0.9103], ["Al", 0.8689, 0.8742, 0.9466], ["Zr", 0.4864, 0.5325, 0.8212], ["Zr", 0.1252, 0.4196, 0.7974], ["N", 0.1835, 0.3224, 0.6451], ["O", 0.1574, 0.6632, 0.6947], ["O", 0.8203, 0.144, 0.7628], ["Al", 0.9166, 0.5632, 0.7702], ["O", 0.47, 0.9613, 0.8542], ["Zr", 0.3093, 0.3521, 0.7343], ["O", 0.3255, 0.6584, 0.9626], ["N", 0.9998, 0.347, 0.6921], ["O", 0.6143, 0.8066, 0.6435], ["Zr", 0.3337, 0.7747, 0.9324], ["O", 0.5218, 0.4783, 0.6416], ["Zr", 0.0091, 0.3457, 0.9399], ["O", 0.695, 0.0676, 0.8964], ["Al", 0.0415, 0.0934, 0.8277], ["O", 0.4851, 0.5359, 0.7534], ["O", 0.4729, 0.8269, 0.6957], ["O", 0.6702, 0.7262, 0.799], ["O", 0.8596, 0.0372, 0.7033], ["O", 0.1983, 0.2246, 0.6984], ["O", 0.0003, 0.0129, 0.6438], ["O", 0.8116, 0.4908, 0.8545], ["O", 0.995, 0.5073, 0.6441], ["O", 0.7054, 0.8675, 0.9583], ["O", 0.8721, 0.5508, 0.9068], ["O", 0.7084, 0.1938, 0.8391], ["Zr", 0.3596, 0.7457, 0.8378], ["Zr", 0.665, 0.5707, 0.6759], ["Al", 0.1973, 0.7726, 0.777], ["N", 0.8051, 0.6376, 0.7569], ["Zr", 0.8718, 0.8498, 0.8707], ["N", 0.8256, 0.1794, 0.9567], ["Zr", 0.3316, 0.3239, 0.9336], ["O", 0.5162, 0.1615, 0.7999], ["Al", 0.8836, 0.8883, 0.7174], ["O", 0.8224, 0.4304, 0.796], ["N", 0.5524, 0.4163, 0.7971], ["O", 0.7536, 0.4607, 0.691], ["O", 0.2756, 0.4151, 0.8187], ["O", 0.6191, 0.9578, 0.804], ["O", 0.5904, 0.8456, 0.7484], ["O", 0.3908, 0.0931, 0.6931], ["Al", 0.4177, 0.0241, 0.8233], ["Zr", 0.6702, 0.0143, 0.9362], ["O", 0.0256, 0.7377, 0.7852], ["O", 0.3053, 0.136, 0.9122], ["Zr", 0.9944, 0.6638, 0.9397], ["O", 0.8976, 0.4543, 0.7389], ["N", 0.5097, 0.4241, 0.8561], ["O", 0.0081, 0.3746, 0.8971], ["O", 0.8579, 0.1888, 0.6451], ["Al", 0.9889, 0.146, 0.7603], ["O", 0.5972, 0.3487, 0.7464], ["Zr", 0.491, 0.5933, 0.8931], ["O", 0.4859, 0.6717, 0.8527], ["Zr", 0.6673, 0.4547, 0.8907], ["N", 0.1233, 0.3345, 0.7518], ["N", 0.3123, 0.1869, 0.7527], ["O", 0.1918, 0.8639, 0.9566], ["Zr", 0.3324, 0.2274, 0.8704], ["N", 0.6989, 0.1979, 0.7052], ["O", 0.5706, 0.2426, 0.8804], ["Al", 0.6108, 0.1112, 0.871], ["N", 0.4712, 0.9905, 0.9507], ["O", 0.4854, 0.9836, 0.6442], ["O", 0.4028, 0.6794, 0.7995], ["O", 0.044, 0.9493, 0.8131], ["N", 0.5373, 0.4698, 0.9219], ["Zr", 0.1335, 0.3764, 0.8662], ["N", 0.0253, 0.7953, 0.8611], ["Al", 0.4795, 0.1277, 0.6603], ["Zr", 0.6768, 0.3625, 0.8246], ["O", 0.987, 0.3294, 0.8286], ["O", 0.306, 0.6042, 0.7271], ["O", 0.1125, 0.5773, 0.7729], ["O", 0.3012, 0.0686, 0.8419], ["Zr", 0.0203, 0.1929, 0.673], ["O", 0.317, 0.6881, 0.6436], ["O", 0.3593, 0.1879, 0.9644], ["Zr", 0.2456, 0.018, 0.7232], ["N", 0.4605, 0.4765, 0.6973], ["O", 0.8861, 0.9108, 0.9094], ["O", 0.1562, 0.7076, 0.9081], ["O", 0.7071, 0.6673, 0.8789], ["N", 0.296, 0.406, 0.8947], ["N", 0.7203, 0.7399, 0.7013], ["Zr", 0.8004, 0.119, 0.8134], ["N", 0.0471, 0.9086, 0.7013], ["O", 0.8278, 0.6789, 0.6448], ["N", 0.1747, 0.5862, 0.8509], ["O", 0.0192, 0.1757, 0.7974], ["N", 0.1403, 0.1905, 0.858], ["N", 0.2748, 0.8644, 0.7424], ["Al", 0.4824, 0.829, 0.6575], ["Zr", 0.5231, 0.6722, 0.7192], ["Al", 0.3106, 0.764, 0.7162], ["O", 0.3579, 0.1679, 0.6423], ["Al", 0.4712, 0.2507, 0.7748], ["O", 0.0114, 0.0165, 0.962], ["Zr", 0.0045, 0.8509, 0.6612], ["Al", 0.7264, 0.3604, 0.7236], ["Zr", 0.3447, 0.3273, 0.665], ["Zr", 0.8789, 0.8068, 0.7828], ["Al", 0.5702, 0.8025, 0.7858]]}, "structure_after_r2scan": {"lattice_angstrom": [[9.567, 5.524, 0.0], [-9.567, 5.524, 0.0], [0.0, 0.0, 46.414]], "sites_fractional": [["Ga", 0.994, 0.4931, 0.6041], ["Ga", 0.1657, 0.8272, 0.603], ["Ga", 0.9983, 0.0021, 0.6034], ["Ga", 0.1672, 0.3314, 0.6058], ["Ga", 0.3308, 0.6625, 0.6035], ["Ga", 0.3314, 0.1624, 0.6031], ["Ga", 0.5023, 0.4973, 0.6032], ["Ga", 0.6606, 0.8278, 0.6059], ["Ga", 0.4984, 0.9946, 0.6034], ["Ga", 0.6563, 0.3209, 0.6057], ["Ga", 0.8278, 0.6614, 0.6048], ["Ga", 0.8333, 0.1635, 0.6054], ["N", 0.162, 0.6597, 0.59], ["N", 0.3311, 0.9948, 0.5904], ["N", 0.1662, 0.1642, 0.59], ["N", 0.3343, 0.4984, 0.5909], ["N", 0.4956, 0.829, 0.5898], ["N", 0.4981, 0.3279, 0.5896], ["N", 0.6665, 0.6661, 0.5904], ["N", 0.8284, 0.9955, 0.5913], ["N", 0.6659, 0.1609, 0.5908], ["N", 0.8248, 0.4921, 0.592], ["N", 0.9979, 0.8307, 0.5915], ["N", 0.9994, 0.3299, 0.5908], ["Ga", 0.1662, 0.6655, 0.5482], ["Ga", 0.3334, 0.9997, 0.5483], ["Ga", 0.1669, 0.167, 0.5484], ["Ga", 0.3332, 0.4996, 0.5488], ["Ga", 0.4998, 0.8329, 0.5484], ["Ga", 0.5004, 0.3328, 0.5482], ["Ga", 0.6668, 0.6673, 0.5486], ["Ga", 0.832, 0.9995, 0.549], ["Ga", 0.6672, 0.1663, 0.5488], ["Ga", 0.8316, 0.4986, 0.5492], ["Ga", 0.9994, 0.8331, 0.5489], ["Ga", 0.0002, 0.3327, 0.5489], ["N", 0.0, 0.5, 0.5348], ["N", 0.1667, 0.8333, 0.5348], ["N", 0.0, 0.0, 0.5348], ["N", 0.1667, 0.3333, 0.5348], ["N", 0.3333, 0.6667, 0.5348], ["N", 0.3333, 0.1667, 0.5348], ["N", 0.5, 0.5, 0.5348], ["N", 0.6667, 0.8333, 0.5348], ["N", 0.5, 0.0, 0.5348], ["N", 0.6667, 0.3333, 0.5348], ["N", 0.8333, 0.6667, 0.5348], ["N", 0.8333, 0.1667, 0.5348], ["Ga", 0.0, 0.5, 0.4926], ["Ga", 0.1667, 0.8333, 0.4926], ["Ga", 0.0, 0.0, 0.4926], ["Ga", 0.1667, 0.3333, 0.4926], ["Ga", 0.3333, 0.6667, 0.4926], ["Ga", 0.3333, 0.1667, 0.4926], ["Ga", 0.5, 0.5, 0.4926], ["Ga", 0.6667, 0.8333, 0.4926], ["Ga", 0.5, 0.0, 0.4926], ["Ga", 0.6667, 0.3333, 0.4926], ["Ga", 0.8333, 0.6667, 0.4926], ["Ga", 0.8333, 0.1667, 0.4926], ["N", 0.1667, 0.6667, 0.4788], ["N", 0.3333, 1.0, 0.4788], ["N", 0.1667, 0.1667, 0.4788], ["N", 0.3333, 0.5, 0.4788], ["N", 0.5, 0.8333, 0.4788], ["N", 0.5, 0.3333, 0.4788], ["N", 0.6667, 0.6667, 0.4788], ["N", 0.8333, 1.0, 0.4788], ["N", 0.6667, 0.1667, 0.4788], ["N", 0.8333, 0.5, 0.4788], ["N", 0.0, 0.8333, 0.4788], ["N", 1.0, 0.3333, 0.4788], ["Ga", 0.1667, 0.6667, 0.4366], ["Ga", 0.3333, 1.0, 0.4366], ["Ga", 0.1667, 0.1667, 0.4366], ["Ga", 0.3333, 0.5, 0.4366], ["Ga", 0.5, 0.8333, 0.4366], ["Ga", 0.5, 0.3333, 0.4366], ["Ga", 0.6667, 0.6667, 0.4366], ["Ga", 0.8333, 1.0, 0.4366], ["Ga", 0.6667, 0.1667, 0.4366], ["Ga", 0.8333, 0.5, 0.4366], ["Ga", 0.0, 0.8333, 0.4366], ["Ga", 1.0, 0.3333, 0.4366], ["N", 0.0, 0.5, 0.4228], ["N", 0.1667, 0.8333, 0.4228], ["N", 0.0, 0.0, 0.4228], ["N", 0.1667, 0.3333, 0.4228], ["N", 0.3333, 0.6667, 0.4228], ["N", 0.3333, 0.1667, 0.4228], ["N", 0.5, 0.5, 0.4228], ["N", 0.6667, 0.8333, 0.4228], ["N", 0.5, 0.0, 0.4228], ["N", 0.6667, 0.3333, 0.4228], ["N", 0.8333, 0.6667, 0.4228], ["N", 0.8333, 0.1667, 0.4228], ["Ga", 0.0, 0.5, 0.3807], ["Ga", 0.1667, 0.8333, 0.3807], ["Ga", 0.0, 0.0, 0.3807], ["Ga", 0.1667, 0.3333, 0.3807], ["Ga", 0.3333, 0.6667, 0.3807], ["Ga", 0.3333, 0.1667, 0.3807], ["Ga", 0.5, 0.5, 0.3807], ["Ga", 0.6667, 0.8333, 0.3807], ["Ga", 0.5, 0.0, 0.3807], ["Ga", 0.6667, 0.3333, 0.3807], ["Ga", 0.8333, 0.6667, 0.3807], ["Ga", 0.8333, 0.1667, 0.3807], ["N", 0.1667, 0.6667, 0.3669], ["N", 0.3333, 1.0, 0.3669], ["N", 0.1667, 0.1667, 0.3669], ["N", 0.3333, 0.5, 0.3669], ["N", 0.5, 0.8333, 0.3669], ["N", 0.5, 0.3333, 0.3669], ["N", 0.6667, 0.6667, 0.3669], ["N", 0.8333, 1.0, 0.3669], ["N", 0.6667, 0.1667, 0.3669], ["N", 0.8333, 0.5, 0.3669], ["N", 0.0, 0.8333, 0.3669], ["N", 1.0, 0.3333, 0.3669], ["H", 0.3333, 1.0, 0.3449], ["H", 0.1667, 0.1667, 0.3449], ["H", 0.3333, 0.5, 0.3449], ["H", 0.5, 0.8333, 0.3449], ["H", 0.6667, 0.6667, 0.3449], ["H", 0.6667, 0.1667, 0.3449], ["H", 0.8333, 0.5, 0.3449], ["H", 0.0, 0.8333, 0.3449], ["H", 1.0, 0.3333, 0.3449], ["Ga", 0.004, 0.5029, 0.9997], ["Ga", 0.1685, 0.8398, 0.9987], ["Ga", 0.0062, 0.0074, 0.0001], ["Ga", 0.1685, 0.334, 0.9976], ["Ga", 0.3334, 0.6685, 0.0013], ["Ga", 0.3332, 0.1699, 0.003], ["Ga", 0.5032, 0.5072, 0.0063], ["Ga", 0.6736, 0.8419, 0.9987], ["Ga", 0.4947, 0.9996, 0.995], ["Ga", 0.6715, 0.3369, 0.0061], ["Ga", 0.8397, 0.6759, 0.9978], ["Ga", 0.8371, 0.1696, 0.9973], ["N", 0.1685, 0.6733, 0.014], ["N", 0.3366, 0.0023, 0.0135], ["N", 0.1705, 0.173, 0.0151], ["N", 0.3346, 0.5019, 0.0145], ["N", 0.5044, 0.8397, 0.0122], ["N", 0.5048, 0.3399, 0.0147], ["N", 0.6707, 0.6736, 0.0133], ["N", 0.8361, 0.0056, 0.0141], ["N", 0.6633, 0.1649, 0.0122], ["N", 0.8355, 0.506, 0.0138], ["N", 0.0053, 0.8385, 0.0145], ["N", 0.0018, 0.3352, 0.0137], ["Ga", 0.1664, 0.6681, 0.0556], ["Ga", 0.3337, 0.9985, 0.0555], ["Ga", 0.1656, 0.1673, 0.0562], ["Ga", 0.331, 0.4994, 0.0565], ["Ga", 0.5014, 0.8352, 0.0548], ["Ga", 0.4997, 0.3333, 0.0575], ["Ga", 0.6696, 0.67, 0.0561], ["Ga", 0.8342, 0.0013, 0.0554], ["Ga", 0.6661, 0.1635, 0.0553], ["Ga", 0.8358, 0.503, 0.0561], ["Ga", 0.0018, 0.8348, 0.0556], ["Ga", 0.0, 0.3329, 0.0551], ["N", 0.0, 0.5, 0.0697], ["N", 0.1667, 0.8333, 0.0697], ["N", 0.0, 0.0, 0.0697], ["N", 0.1667, 0.3333, 0.0697], ["N", 0.3333, 0.6667, 0.0697], ["N", 0.3333, 0.1667, 0.0697], ["N", 0.5, 0.5, 0.0697], ["N", 0.6667, 0.8333, 0.0697], ["N", 0.5, 0.0, 0.0697], ["N", 0.6667, 0.3333, 0.0697], ["N", 0.8333, 0.6667, 0.0697], ["N", 0.8333, 0.1667, 0.0697], ["Ga", 0.0, 0.5, 0.1119], ["Ga", 0.1667, 0.8333, 0.1119], ["Ga", 0.0, 0.0, 0.1119], ["Ga", 0.1667, 0.3333, 0.1119], ["Ga", 0.3333, 0.6667, 0.1119], ["Ga", 0.3333, 0.1667, 0.1119], ["Ga", 0.5, 0.5, 0.1119], ["Ga", 0.6667, 0.8333, 0.1119], ["Ga", 0.5, 0.0, 0.1119], ["Ga", 0.6667, 0.3333, 0.1119], ["Ga", 0.8333, 0.6667, 0.1119], ["Ga", 0.8333, 0.1667, 0.1119], ["N", 0.1667, 0.6667, 0.1257], ["N", 0.3333, 1.0, 0.1257], ["N", 0.1667, 0.1667, 0.1257], ["N", 0.3333, 0.5, 0.1257], ["N", 0.5, 0.8333, 0.1257], ["N", 0.5, 0.3333, 0.1257], ["N", 0.6667, 0.6667, 0.1257], ["N", 0.8333, 1.0, 0.1257], ["N", 0.6667, 0.1667, 0.1257], ["N", 0.8333, 0.5, 0.1257], ["N", 0.0, 0.8333, 0.1257], ["N", 1.0, 0.3333, 0.1257], ["Ga", 0.1667, 0.6667, 0.1679], ["Ga", 0.3333, 1.0, 0.1679], ["Ga", 0.1667, 0.1667, 0.1679], ["Ga", 0.3333, 0.5, 0.1679], ["Ga", 0.5, 0.8333, 0.1679], ["Ga", 0.5, 0.3333, 0.1679], ["Ga", 0.6667, 0.6667, 0.1679], ["Ga", 0.8333, 1.0, 0.1679], ["Ga", 0.6667, 0.1667, 0.1679], ["Ga", 0.8333, 0.5, 0.1679], ["Ga", 0.0, 0.8333, 0.1679], ["Ga", 1.0, 0.3333, 0.1679], ["N", 0.0, 0.5, 0.1817], ["N", 0.1667, 0.8333, 0.1817], ["N", 0.0, 0.0, 0.1817], ["N", 0.1667, 0.3333, 0.1817], ["N", 0.3333, 0.6667, 0.1817], ["N", 0.3333, 0.1667, 0.1817], ["N", 0.5, 0.5, 0.1817], ["N", 0.6667, 0.8333, 0.1817], ["N", 0.5, 0.0, 0.1817], ["N", 0.6667, 0.3333, 0.1817], ["N", 0.8333, 0.6667, 0.1817], ["N", 0.8333, 0.1667, 0.1817], ["Ga", 0.0, 0.5, 0.2238], ["Ga", 0.1667, 0.8333, 0.2238], ["Ga", 0.0, 0.0, 0.2238], ["Ga", 0.1667, 0.3333, 0.2238], ["Ga", 0.3333, 0.6667, 0.2238], ["Ga", 0.3333, 0.1667, 0.2238], ["Ga", 0.5, 0.5, 0.2238], ["Ga", 0.6667, 0.8333, 0.2238], ["Ga", 0.5, 0.0, 0.2238], ["Ga", 0.6667, 0.3333, 0.2238], ["Ga", 0.8333, 0.6667, 0.2238], ["Ga", 0.8333, 0.1667, 0.2238], ["N", 0.1667, 0.6667, 0.2376], ["N", 0.3333, 1.0, 0.2376], ["N", 0.1667, 0.1667, 0.2376], ["N", 0.3333, 0.5, 0.2376], ["N", 0.5, 0.8333, 0.2376], ["N", 0.5, 0.3333, 0.2376], ["N", 0.6667, 0.6667, 0.2376], ["N", 0.8333, 1.0, 0.2376], ["N", 0.6667, 0.1667, 0.2376], ["N", 0.8333, 0.5, 0.2376], ["N", 0.0, 0.8333, 0.2376], ["N", 1.0, 0.3333, 0.2376], ["H", 0.3333, 1.0, 0.2596], ["H", 0.1667, 0.1667, 0.2596], ["H", 0.3333, 0.5, 0.2596], ["H", 0.5, 0.8333, 0.2596], ["H", 0.6667, 0.6667, 0.2596], ["H", 0.6667, 0.1667, 0.2596], ["H", 0.8333, 0.5, 0.2596], ["H", 0.0, 0.8333, 0.2596], ["H", 1.0, 0.3333, 0.2596], ["O", 0.6358, 0.268, 0.645], ["Zr", 0.0115, 0.6013, 0.871], ["O", 0.1468, 0.7996, 0.6434], ["Al", 0.1503, 0.6467, 0.6577], ["N", 0.2747, 0.845, 0.8121], ["N", 0.0019, 0.5052, 0.9598], ["Zr", 0.8229, 0.3194, 0.6707], ["Al", 0.3267, 0.0394, 0.9434], ["N", 0.9308, 0.95, 0.7539], ["Zr", 0.7097, 0.0387, 0.7267], ["Zr", 0.0833, 0.4663, 0.7264], ["N", 0.8602, 0.7075, 0.9587], ["Al", 0.1468, 0.886, 0.8313], ["Al", 0.628, 0.5054, 0.7643], ["N", 0.1802, 0.3418, 0.9577], ["O", 0.8588, 0.9924, 0.8393], ["O", 0.4773, 0.7549, 0.9104], ["Al", 0.8671, 0.869, 0.9462], ["Zr", 0.4834, 0.5245, 0.8211], ["Zr", 0.1184, 0.4065, 0.7974], ["N", 0.1822, 0.3214, 0.6454], ["O", 0.1555, 0.6568, 0.6947], ["O", 0.8175, 0.1311, 0.7624], ["Al", 0.9173, 0.551, 0.7709], ["O", 0.4678, 0.9533, 0.8549], ["Zr", 0.3081, 0.3433, 0.7346], ["O", 0.3267, 0.6587, 0.9627], ["N", 0.997, 0.3394, 0.6922], ["O", 0.616, 0.8082, 0.6437], ["Zr", 0.3336, 0.7711, 0.9318], ["O", 0.5216, 0.4767, 0.6418], ["Zr", 0.0102, 0.3431, 0.9394], ["O", 0.695, 0.0664, 0.8968], ["Al", 0.0425, 0.0863, 0.8276], ["O", 0.4831, 0.5265, 0.7537], ["O", 0.4709, 0.8223, 0.6962], ["O", 0.6697, 0.717, 0.7989], ["O", 0.8596, 0.0311, 0.7038], ["O", 0.1994, 0.2209, 0.698], ["O", 0.0009, 0.0096, 0.6437], ["O", 0.8082, 0.4837, 0.8538], ["O", 0.995, 0.5036, 0.644], ["O", 0.7056, 0.8645, 0.9587], ["O", 0.8684, 0.5425, 0.9066], ["O", 0.7066, 0.1842, 0.8392], ["Zr", 0.3596, 0.7384, 0.8379], ["Zr", 0.6658, 0.5675, 0.6767], ["Al", 0.1942, 0.7612, 0.7778], ["N", 0.8061, 0.6253, 0.7581], ["Zr", 0.8698, 0.8425, 0.8703], ["N", 0.8259, 0.1774, 0.9568], ["Zr", 0.3268, 0.3169, 0.933], ["O", 0.5139, 0.1511, 0.7996], ["Al", 0.8816, 0.8817, 0.7174], ["O", 0.826, 0.4113, 0.7957], ["N", 0.5517, 0.4068, 0.7977], ["O", 0.7539, 0.4558, 0.6914], ["O", 0.2722, 0.4094, 0.8183], ["O", 0.6176, 0.9484, 0.805], ["O", 0.59, 0.8387, 0.7489], ["O", 0.3823, 0.0746, 0.6934], ["Al", 0.417, 0.0148, 0.8234], ["Zr", 0.6708, 0.0107, 0.9361], ["O", 0.0227, 0.723, 0.788], ["O", 0.3039, 0.1265, 0.9122], ["Zr", 0.9922, 0.6577, 0.9388], ["O", 0.896, 0.4436, 0.739], ["N", 0.5006, 0.4183, 0.8574], ["O", 0.004, 0.3701, 0.8966], ["O", 0.8554, 0.1827, 0.6452], ["Al", 0.9862, 0.134, 0.7602], ["O", 0.5949, 0.3408, 0.7466], ["Zr", 0.4868, 0.5842, 0.8926], ["O", 0.4883, 0.6672, 0.8527], ["Zr", 0.6644, 0.4488, 0.8899], ["N", 0.1201, 0.3237, 0.7516], ["N", 0.3094, 0.1787, 0.753], ["O", 0.1924, 0.8611, 0.9568], ["Zr", 0.3311, 0.2155, 0.87], ["N", 0.6946, 0.1912, 0.7049], ["O", 0.5673, 0.236, 0.8796], ["Al", 0.6084, 0.1049, 0.8709], ["N", 0.4727, 0.9873, 0.9511], ["O", 0.4838, 0.9794, 0.6443], ["O", 0.4041, 0.6716, 0.7998], ["O", 0.0466, 0.9437, 0.8127], ["N", 0.5318, 0.459, 0.9221], ["Zr", 0.1308, 0.3688, 0.8662], ["N", 0.0218, 0.7868, 0.8609], ["Al", 0.4768, 0.1217, 0.6612], ["Zr", 0.6794, 0.352, 0.8236], ["O", 0.984, 0.3175, 0.8295], ["O", 0.3042, 0.5994, 0.7275], ["O", 0.1097, 0.5666, 0.7726], ["O", 0.3001, 0.0582, 0.842], ["Zr", 0.0189, 0.1871, 0.6732], ["O", 0.3176, 0.6843, 0.6438], ["O", 0.3585, 0.1832, 0.9645], ["Zr", 0.2397, 0.0068, 0.7242], ["N", 0.4604, 0.4731, 0.6973], ["O", 0.8809, 0.9046, 0.9092], ["O", 0.155, 0.7023, 0.9081], ["O", 0.7057, 0.6596, 0.8792], ["N", 0.2897, 0.4002, 0.8959], ["N", 0.7166, 0.7331, 0.7022], ["Zr", 0.7999, 0.1099, 0.8134], ["N", 0.0434, 0.8997, 0.7011], ["O", 0.8276, 0.6758, 0.645], ["N", 0.1737, 0.579, 0.8512], ["O", 0.0157, 0.1666, 0.7973], ["N", 0.1407, 0.1835, 0.858], ["N", 0.2675, 0.8537, 0.743], ["Al", 0.4821, 0.8259, 0.6581], ["Zr", 0.5196, 0.6651, 0.7201], ["Al", 0.3075, 0.7579, 0.7163], ["O", 0.3565, 0.164, 0.6428], ["Al", 0.4693, 0.2419, 0.7748], ["O", 0.0096, 0.0109, 0.9619], ["Zr", 0.0056, 0.847, 0.6611], ["Al", 0.7251, 0.3543, 0.7238], ["Zr", 0.3443, 0.3262, 0.6648], ["Zr", 0.8793, 0.7961, 0.7833], ["Al", 0.5706, 0.7955, 0.7863]]}, "definitions": "The barrier for holes is the channel's valence edge less the insulator's, and that for electrons is the insulator's conduction edge less the channel's. By our own rule, the glass's valence edge passes over one filled level for every 20 anions, which in oxides usually puts it 0.2 to 0.7 eV under the highest, and with nitrogen can put it further. Its conduction edge passes over up to as many empty levels that are spread over fewer than ten atoms.", "run_times": ["r²SCAN and HSE06 on the channel's crystal (4 atoms): 11 s on 16 vCPUs (Intel Xeon).", "melt, quench and vibrations of the glass with PET-MAD, 6 runs (110 atoms): 2,442 to 2,514 s each on 4 vCPUs (AMD EPYC).", "r²SCAN relaxation of the glass in the DFT code, 6 runs (110 atoms): 165 to 437 s each on 16 vCPUs (AMD EPYC).", "levels of the glass in the DFT code, once with HSE06 and twice with dielectric-dependent PBE0, 6 runs (110 atoms): 210 to 384 s each on 16 vCPUs (AMD EPYC, Intel Xeon).", "melt and quench of the insulator on the channel with PET-MAD, 10 runs (291 atoms): 692 to 2,044 s each on 16 vCPUs (AMD EPYC, Intel Xeon).", "r²SCAN relaxation of the stack in the DFT code, 10 runs (381 atoms): 351 to 694 s each on 16 vCPUs (AMD EPYC, Intel Xeon)."]}